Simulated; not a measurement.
{"subject": "rutile GeO₂ with Hf on 6.25% of the Ge sites (2.2×10²¹ cm⁻³)", "series": ["Dopants on 6.25% of the Ge sites of rutile GeO₂ (2.2×10²¹ cm⁻³)", "Hf on Ge in rutile GeO₂"], "host": {"name": "rutile GeO₂", "space_group": "P4_2/mnm", "conventional_vectors_ang": {"a": [4.412, 0.0, 0.0], "b": [0.0, 4.412, 0.0], "c": [0.0, 0.0, 2.87]}, "about": "Its lattice was relaxed beforehand in our DFT code, with r²SCAN.", "conduction_edge_at": "Γ", "valence_edge_at": "Γ"}, "cell": {"about": "One neutral dopant in a periodic cell with the undoped lattice, so the dopants form an ordered array, all of them substitutional, with no pairs, clusters or compensating defects. It doesn't show whether so much can be dissolved, or how much of it would be active in a real sample. In particular, one neutral dopant can't form a negative DX centre by taking another's electron.", "formula": "Ge15O32Hf", "nearest_dopants_apart_ang": 8.5, "vectors_ang": [[4.412, 4.412, 5.74], [-4.412, 4.412, -5.74], [-4.412, 4.412, 5.74]]}, "structure": {"method": "r²SCAN in VASP 6.6.1 (our patched build), on a k-mesh of 3×3×3, through Γ, with our own optimiser. PBEsol first relaxed 6 starts with no symmetry in a cell of 72 atoms: the dopant on its site, with its neighbours moved out or in, with a bond broken in either of two ways, and shaken. r²SCAN then relaxed the lowest few there, each with the symmetry that it nearly had, and the best once more with no symmetry and a bond stretched. The lowest, and up to three others that might be lower at this concentration, were then relaxed in this cell. A form with less symmetry is taken only if it's lower by about 0.03 eV. In r²SCAN, a dopant whose valence differs from the replaced atom's began with a moment, and unless one is given lost it, or was lower without it. A hybrid's own relaxation, which wasn't run, might trap a carrier that this leaves free.", "site": "Ge site, beside 6 O", "point_group": "mmm", "keeps_the_site's_symmetry": true, "dopant's_move_ang": 0.0, "bonds_ang": ["O 2.010", "O 2.010", "O 2.010", "O 2.010", "O 2.022", "O 2.022"], "the_replaced_atom's_bonds_ang": ["O 1.878", "O 1.878", "O 1.878", "O 1.878", "O 1.908", "O 1.908"], "atoms_near_the_dopant_ang": ["Hf 0.000 0.000 0.000", "O -0.895 0.895 1.561", "O -0.895 0.895 -1.561", "O 0.895 -0.895 1.561", "O 0.895 -0.895 -1.561", "O 1.430 1.430 0.000", "O -1.430 -1.430 0.000", "Ge 0.000 0.000 -2.915", "Ge 0.000 0.000 2.915", "O -3.031 1.326 0.000", "O -1.326 3.031 0.000", "O 3.031 -1.326 0.000", "O 1.326 -3.031 0.000", "O 1.349 1.349 -2.859", "O -1.349 -1.349 2.859", "O 1.349 1.349 2.859", "O -1.349 -1.349 -2.859", "Ge -2.216 2.216 1.452", "Ge -2.216 2.216 -1.452", "Ge 2.216 -2.216 1.452", "Ge 2.216 -2.216 -1.452", "Ge 2.246 2.246 1.440", "Ge 2.246 2.246 -1.440", "Ge -2.246 -2.246 1.440", "Ge -2.246 -2.246 -1.440", "O 0.872 3.568 1.433", "O 3.568 0.872 1.433", "O 0.872 3.569 -1.433", "O 3.568 0.872 -1.433", "O -3.568 -0.872 1.433", "O -0.872 -3.568 1.433", "O -3.568 -0.872 -1.433", "O -0.872 -3.568 -1.433"]}, "lattice_strain": {"method": "r²SCAN in VASP 6.6.1 (our patched build): the doped cell's stress, less the undoped cell's and corrected for the plane waves' cutoff and the forces left on its atoms, over the host's stiffness. This is the strain that would free the cell, to first order, averaged over the dopant's orientations. It includes the free carriers' own effect. The bands below are at the undoped lattice, and the gap's further change is the undoped host's under this strain, in r²SCAN.", "known_error": "Against measured lattices, for 17 dopants in Si, Ge, diamond, GaAs, GaSb and two oxides, the median error in the strain over the dopants' density was 0.25 Å³, or 9%, with every sign right, which passed our check. In those oxides, Nb's in SrTiO₃ was 1% too large, and Sn's in In₂O₃ 37% too small. It has no layered host.", "mean_linear_strain_percent": 0.719, "by_axis_percent": {"across c": 0.653, "along c": 0.852}, "linear_strain_over_the_dopants'_density_ang3": 3.21, "gap's_further_change_eV": -0.305}, "bands": {"method": "Each method is a self-consistent run in VASP 6.6.1 (our patched build) on the structure above, with a Gaussian smearing of 0.08 eV and no spin–orbit coupling. Our own script unfolds its orbitals by projecting them on the host's Bloch states. A doped cell's band edge is where most of the weight of the host's edge state has gone, so the dopant's own states may lie in the gap beyond it. Where the dopant splits degenerate states, an edge or valley is the mean of those that fold onto one k-point of the cell. Changes are from the same cell with no dopant, and an edge's own shift is against the mean potential at the cores of the host's atoms beyond the dopant's neighbours. A share on an atom is that of the weight within all the atoms' spheres. Carriers count as free where over half of their orbital (or 35%, if that gives a whole number of them) lies on the host's few states nearest the edge, or nearly all on its nearest dozen, and the edge itself holds some. Two filled orbitals that share one such state evenly count as one. The plane waves reach 430 eV, with the PAW files Ge_d_GW, Hf_pv and O_GW. The array folds host states near the conduction edge onto each other, and the dopant's self-consistent potential mixes them. The scattering potential is the root-mean-square matrix element between those that first become nearly level, about 1.89 eV from the edge and 0.90 Å⁻¹ apart, times the cell's volume. Where a second band is nearly level at the same wavevector, the mean includes the element with it too, which may be zero by symmetry. In the Born approximation the rate of scattering between them goes as its square. It isn't a mobility, and says nothing of scattering between other states. It's left out where the dopant mixes them strongly with further levels. Levels are from the doped cell's valence edge, and their ranges are over the k-points that were run. The dopant's own are the states with over a quarter of their weight on it, within the energies that were looked at.", "known_error": "For 11 isovalent dopants in tetrahedral hosts and In₂O₃, HSE06's change of gap, with the lattice free, always had the measured sign, and a median error of 0.02 eV, or 18% (15 to 34% in the meta-GGAs). It missed our check on the differences between one host's dopants. In our tests on F in ZnO and Al in Si, a cutoff of 620 eV with finer grids moved the meta-GGAs' change of gap, Fermi level and mass by at most 1%. For Al in 54 atoms of Si, a finer k-mesh moved HSE06's by 3%, 1% and under 1%. The array's shape matters. For 147 dopants in two shapes of cell, scaled to one concentration, r²SCAN's change of gap differed by a median of 0.012 eV (28% of it), and for one in ten by over 0.04 eV, or more than its own size.", "HSE06, a screened hybrid": {"k_mesh": "2×2×2, shifted off Γ", "spin": "It was run without spin.", "outcome": "It gives no free carriers.", "undoped_gap_eV": 3.719, "gap_change_eV": 0.312, "conduction_edge": {"shift_eV": 0.303, "weight_kept_percent": 91, "on_the_dopant_percent": 0.8}, "valence_edge": {"shift_eV": -0.01, "weight_kept_percent": 99, "on_the_dopant_percent": 0.1}, "gap_between_the_cell's_filled_and_empty_bands_at_the_k_points_run_eV": 4.032, "conduction_band_at_the_level_that_one_electron_for_each_dopant_would_reach": {"slope_over_the_undoped_band's": 0.97, "with_only_the_seven_nearest_put_down_to_the_array": 0.95, "with_the_array's_own_slowing": 0.91, "weight_kept_percent": 90, "on_the_dopant_percent": 1.4, "mostly_in_its_shell": "d", "on_the_replaced_atom_when_undoped_percent": 3.4}, "scattering_potential_for_electrons_eV_ang3": 19.0, "dopant's_own_levels": [{"shell": "d", "lies": "in the conduction band", "mean_eV": 6.16, "range_eV": [6.04, 6.23], "filled_percent": 0, "on_the_dopant_percent": 54}], "energies_looked_at_eV": [-1.2, 7.5]}, "r²SCAN, a meta-GGA": {"k_mesh": "6×6×6, shifted off Γ", "spin": "It was run without spin.", "outcome": "It gives no free carriers.", "undoped_gap_eV": 2.453, "gap_change_eV": 0.316, "conduction_edge": {"shift_eV": 0.299, "weight_kept_percent": 91, "on_the_dopant_percent": 0.8}, "valence_edge": {"shift_eV": -0.017, "weight_kept_percent": 99, "on_the_dopant_percent": 0.1}, "gap_between_the_cell's_filled_and_empty_bands_at_the_k_points_run_eV": 2.77, "conduction_band_at_the_level_that_one_electron_for_each_dopant_would_reach": {"slope_over_the_undoped_band's": 0.98, "with_only_the_seven_nearest_put_down_to_the_array": 0.95, "with_the_array's_own_slowing": 0.91, "weight_kept_percent": 90, "on_the_dopant_percent": 1.4, "mostly_in_its_shell": "d", "on_the_replaced_atom_when_undoped_percent": 3.3}, "scattering_potential_for_electrons_eV_ang3": 19.0, "dopant's_own_levels": [{"shell": "d", "lies": "in the conduction band", "mean_eV": 5.14, "range_eV": [4.62, 5.89], "filled_percent": 0, "on_the_dopant_percent": 46}], "energies_looked_at_eV": [-1.2, 6.3]}, "TASK, a meta-GGA made for band gaps": {"k_mesh": "6×6×6, shifted off Γ", "spin": "It was run without spin.", "outcome": "It gives no free carriers.", "undoped_gap_eV": 3.378, "gap_change_eV": 0.32, "conduction_edge": {"shift_eV": 0.292, "weight_kept_percent": 91, "on_the_dopant_percent": 0.8}, "valence_edge": {"shift_eV": -0.028, "weight_kept_percent": 99, "on_the_dopant_percent": 0.1}, "gap_between_the_cell's_filled_and_empty_bands_at_the_k_points_run_eV": 3.698, "conduction_band_at_the_level_that_one_electron_for_each_dopant_would_reach": {"slope_over_the_undoped_band's": 0.97, "with_only_the_seven_nearest_put_down_to_the_array": 0.94, "with_the_array's_own_slowing": 0.9, "weight_kept_percent": 90, "on_the_dopant_percent": 1.7, "mostly_in_its_shell": "d", "on_the_replaced_atom_when_undoped_percent": 3.5}, "scattering_potential_for_electrons_eV_ang3": 19.0, "dopant's_own_levels": [{"shell": "d", "lies": "in the conduction band", "mean_eV": 6.62, "range_eV": [5.51, 7.78], "filled_percent": 0, "on_the_dopant_percent": 51}], "energies_looked_at_eV": [-1.2, 7.2]}, "LAK, a meta-GGA made for gaps and bonding": {"k_mesh": "6×6×6, shifted off Γ", "spin": "It was run without spin.", "outcome": "It gives no free carriers.", "undoped_gap_eV": 2.866, "gap_change_eV": 0.319, "conduction_edge": {"shift_eV": 0.3, "weight_kept_percent": 91, "on_the_dopant_percent": 0.8}, "valence_edge": {"shift_eV": -0.018, "weight_kept_percent": 99, "on_the_dopant_percent": 0.1}, "gap_between_the_cell's_filled_and_empty_bands_at_the_k_points_run_eV": 3.186, "conduction_band_at_the_level_that_one_electron_for_each_dopant_would_reach": {"slope_over_the_undoped_band's": 0.97, "with_only_the_seven_nearest_put_down_to_the_array": 0.94, "with_the_array's_own_slowing": 0.9, "weight_kept_percent": 90, "on_the_dopant_percent": 1.7, "mostly_in_its_shell": "d", "on_the_replaced_atom_when_undoped_percent": 3.4}, "scattering_potential_for_electrons_eV_ang3": 19.0, "dopant's_own_levels": [{"shell": "d", "lies": "in the conduction band", "mean_eV": 5.18, "range_eV": [4.96, 5.33], "filled_percent": 0, "on_the_dopant_percent": 54}, {"shell": "d", "lies": "in the conduction band", "mean_eV": 6.43, "range_eV": [5.59, 7.23], "filled_percent": 0, "on_the_dopant_percent": 52}], "energies_looked_at_eV": [-1.2, 6.7]}, "agreement": "The methods agree on the number of free carriers. At the undoped lattice the gap widens in HSE06, r²SCAN, TASK and LAK."}, "run_times": ["PBEsol relaxation of a doped cell in VASP, 6 runs (72 atoms): 406 to 684 s each on 8 vCPUs (AMD EPYC, Intel Xeon).", "r²SCAN relaxation of a doped cell in VASP, 2 runs (72 atoms): 787 to 1,915 s each on 32 vCPUs (AMD EPYC, Intel Xeon).", "r²SCAN relaxation of a doped cell in VASP (48 atoms): 751 s on 16 vCPUs (Intel Xeon).", "r²SCAN stress of the doped cell in VASP (48 atoms): 1,094 s on 32 vCPUs (AMD EPYC).", "r²SCAN stress of the undoped cell in VASP (48 atoms): 935 s on 32 vCPUs (AMD EPYC).", "r²SCAN bands of the doped cell in VASP (48 atoms): 1,282 s on 32 vCPUs (AMD EPYC).", "r²SCAN bands of the undoped cell in VASP (48 atoms): 653 s on 32 vCPUs (AMD EPYC).", "TASK bands of the doped cell in VASP (48 atoms): 864 s on 32 vCPUs (Intel Xeon).", "TASK bands of the undoped cell in VASP (48 atoms): 643 s on 32 vCPUs (AMD EPYC).", "LAK bands of the doped cell in VASP (48 atoms): 1,124 s on 32 vCPUs (AMD EPYC).", "LAK bands of the undoped cell in VASP (48 atoms): 522 s on 32 vCPUs (AMD EPYC).", "HSE06 bands of the doped cell in VASP (48 atoms): 1,422 s on 32 vCPUs (AMD EPYC).", "HSE06 bands of the undoped cell in VASP (48 atoms): 1,216 s on 32 vCPUs (AMD EPYC)."]}